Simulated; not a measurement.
{"formula": "Er4Ni2InGe4", "space_group": "C2/m", "property": "electric field gradients and quadrupole couplings", "method": {"name": "r²SCAN", "program": "our DFT code", "known_error": "In our tests on 74 crystals, 83 quadrupole couplings of various elements lay typically 10% from the measured ones, and within 25% four times in five, though small ones can be far off."}, "notes": ["The gradients are for atoms at rest. Vzz is the tensor's principal value of largest size. A coupling is the size of eQVzz/h, for the isotope's tabulated quadrupole moment Q (Stone, IAEA, INDC(NDS)-0833, 2021). A site's number counts its element's sites in the structure's order.", "Spin–orbit coupling is left out, which can move the gradients at and beside In. In our tests it moved some heavy elements' by next to nothing, and Bi's in Bi₂Se₃ by over half.", "The gradient at Ni is less sure than the known error says. In our repeats of gradients over 0.3 × 10²¹ V/m² that passed our other checks, our DFT code's and VASP's sizes differed by over a quarter at 17 of 48 sites of Ni and 12 of 44 of Ir, against 4% of all others.", "In our tests on five metals of lanthanides with 4f in the core, each relaxed in both codes, our DFT code's and VASP's gradients at atoms other than the lanthanide and Pt differed by up to a quarter, and small ones and their asymmetries by more.", "Any hyperfine field from the 4f moments of Er is left out.", "The remaining notes are on the crystal's structure and ground state.", "Er is calculated as trivalent, with its 4f electrons held in the core, so their moment and levels are left out. Its PAW file is pslibrary's, regenerated with an added f projector that was set by agreement with VASP."], "caution": "Some of these results are doubtful; see the notes after them.", "values": {"sites": {"Er1": {"Vzz_1e21_V_per_m2": null}, "Er2": {"Vzz_1e21_V_per_m2": null}, "Ni": {"Vzz_1e21_V_per_m2": -2.61, "asymmetry": 0.54, "isotope": "61Ni", "quadrupole_coupling_size_MHz": 10.2, "highest_NQR_line_MHz": 5.36}, "In": {"Vzz_1e21_V_per_m2": -7.55, "asymmetry": 0.46, "Vzz_axis": "along b", "isotope": "115In", "quadrupole_coupling_size_MHz": 141, "highest_NQR_line_MHz": 23.1}, "Ge1": {"Vzz_1e21_V_per_m2": -8.37, "asymmetry": 0.71, "isotope": "73Ge", "quadrupole_coupling_size_MHz": 39.7, "highest_NQR_line_MHz": 6.34}, "Ge2": {"Vzz_1e21_V_per_m2": 9.41, "asymmetry": 0.19, "isotope": "73Ge", "quadrupole_coupling_size_MHz": 44.6, "highest_NQR_line_MHz": 7.41}}}, "structure": {"cell": {"a": 15.308, "b": 4.186, "c": 6.954, "beta": 108.71}, "sites": [["Er", "4i", 0.3443, 0, 0.062], ["Er", "4i", 0.407, 0, 0.6071], ["Ni", "4i", 0.2162, 0, 0.6474], ["In", "2a", 0, 0, 0], ["Ge", "4i", 0.0648, 0, 0.6629], ["Ge", "4i", 0.2039, 0, 0.2725]], "relaxed_in": "r²SCAN", "starting_structure": "a measured one from the Crystallography Open Database"}, "ground_state": {"method": "r²SCAN", "program": "our DFT code", "energy_above_hull_meV_per_atom": 0, "magnetic_order_without_4f_moments": "none"}, "notes_on_the_results": {"notes": ["In 10²¹ V/m², Vzz comes out as −12.5 (asymmetry 0.58) at Er1 and +7.66 (asymmetry 0.51) at Er2. That isn't given as a value, since the 4f electrons are frozen as a round shell, which leaves out their own gradient.", "By Löwdin's projections, In's p orbital along the axis of Vzz holds 0.89 electrons, and the two across it 0.66 each on average. These counts move charge from anions to cations, so they compare only between sites with like neighbours, and to about 0.03 electron. In our tests such counts followed large changes of a gradient, but not always those of about 10%.", "At Ni, Ge1 and Ge2, a coarser mesh of k-points may change the gradient by up to a quarter, or by 0.04 × 10²¹ V/m² where it is small."]}, "run_times": {"this_property": ["Our DFT code, r²SCAN single point with electric field gradients, 2 runs (11 atoms): 20 s (432 k-points) and 32 s (972 k-points) on 16 vCPUs (AMD EPYC).", "Our DFT code, r²SCAN single point (11 atoms, 432 k-points): 25 s on 16 vCPUs (AMD EPYC).", "Together these used 21 vCPU-minutes."]}}